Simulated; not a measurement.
{"formula": "Y3RuO7", "space_group": "C222_1", "property": "core-level binding energy in X-ray photoemission", "of": {"line": "Y 3d5/2"}, "method": {"name": "HSE06 without the valence electrons' spin–orbit coupling, with a core electron taken out of one atom in a supercell of 88 atoms, and the valence electrons relaxed (ΔSCF)", "program": "dft", "known_error": "In our tests without moments, this calculation in HSE06 put 15 measured lines of elements past Ti too low by 0.4 to 2.8 eV, so only differences between one element's crystals should be set against measurements."}, "notes": ["The spins were started in the crystal's antiferromagnetic order.", "Counted from the valence band's top, an energy tells as much of that top as of the atom's charge, and a spectrum that is counted from the Fermi level would lie higher.", "The sites of Y are numbered as the structure lists them, and a value without a site is the mean over its atoms.", "The energies are the calculation's own, with no measured line to set their scale. In the supercell, the DFT code's search for a lower state of the electrons was off. Satellites, vibrations and surfaces are left out.", "The remaining notes are on the crystal's structure and ground state.", "r²SCAN can choose the wrong magnetic order, or give one to a crystal that really has none."], "caution": "The crystal's structure or ground state is in some doubt; see the notes after the results.", "structure": {"cell": {"a": 7.414, "b": 10.412, "c": 7.361}, "sites": [["Y", "4a", 0.0211, 0, 0], ["Y", "8c", 0.2329, 0.2682, 0.7542], ["Ru", "4a", 0.5002, 0, 0], ["O", "4b", 0, 0.1301, 0.25], ["O", "4b", 0, 0.5664, 0.25], ["O", "4b", 0, 0.8622, 0.25], ["O", "8c", 0.1871, 0.3752, 0.0341], ["O", "8c", 0.2, 0.3773, 0.4739]], "relaxed_in": "r²SCAN", "starting_structure": "a calculated one from the Alexandria database"}, "values": {"binding_energy_from_the_valence_band_top_eV": 153.2, "binding_energy_from_the_valence_band_top_by_site_eV": {"Y1": 153.69, "Y2": 152.96}, "counted_from": "the valence band's top"}, "ground_state": {"method": "r²SCAN", "program": "dft", "energy_above_hull_meV_per_atom": 0, "magnetic_order": "antiferromagnetic"}, "notes_on_the_results": {"notes": ["The same calculation in plain r²SCAN gives a mean of 155.47 eV. Part of that difference is the core's own, and alike in all of the element's crystals.", "The hole leaves the supercell charged. The DFT code adds 0.32 eV for its periodic images, with the electrons' permittivity of 6.2 to 6.3 that it gives in PBEsol+U.", "The remaining notes are on the crystal's structure and ground state.", "Without a U, the gap in r²SCAN of a compound with moments on an open d shell can be several times too narrow.", "The ground state leaves out spin–orbit coupling, which is strong on Ru, and can change or remove the moments, and with them the order and any gap."]}, "run_times": {"this_property": ["HSE06 single point (22 atoms, 36 k-points, spin-polarised): 1.7 min on 16 vCPUs (AMD EPYC).", "PBEsol+U DFPT permittivity and Born charges with their ground state (22 atoms, 128 k-points, 512-point k-mesh for the field's response in a reduced basis, spin-polarised): 5.8 min on 32 vCPUs (AMD EPYC).", "pydefect, image-charge correction: 2 s on 4 vCPUs (AMD EPYC).", "HSE06 ΔSCF core-level binding energy from a ground state and a core-hole run, 2 runs (88 atoms, 9 k-points, spin-polarised): 61 to 69 min each on 32 vCPUs.", "r²SCAN single point (22 atoms, 36 k-points, spin-polarised): 23 s on 4 vCPUs (AMD EPYC).", "r²SCAN ΔSCF core-level binding energy from a ground state and a core-hole run, 2 runs (88 atoms, 9 k-points, spin-polarised): 3.5 to 4.6 min each on 16 vCPUs (AMD EPYC).", "Together these used 75 vCPU-hours."]}}